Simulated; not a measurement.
{"formula": "LaMg3As3", "space_group": "P6_3/mmc", "property": "electronic permittivity and Born charges", "method": {"name": "HSE06 perturbation theory, with the ions held, on the structure from r²SCAN+rVV10", "program": "dft", "known_error": "In our tests of HSE06 on 19 crystals without moments, the electronic permittivity was typically 2% from the measured one, and at worst 35% too low."}, "notes": ["The indices and the reflectance, at normal incidence, hold well below the gap and above the vibrations, and the polarisability is by Clausius and Mossotti's relation. A single permittivity is a mean over directions, and the single index and the reflectance follow from the mean electronic permittivity. The principal indices are listed lowest first, and the birefringence is their spread.", "Tensors have x along a and y in the plane of a and b, and a Born tensor is that of the atom at its site's listed position, with a row for each direction of the field. An element's sites are numbered in the structure's order."], "caution": "Some of these results are doubtful; see the notes after them.", "values": {"electronic_permittivity": 8.82, "refractive_index": 2.97, "principal_refractive_indices": [2.926, 2.991, 2.991], "birefringence": 0.066, "reflectance_below_the_gap": 0.246, "electronic_polarisability_Å3_per_formula_unit": 30.5, "electronic_permittivity_tensor": [[8.95, 0, 0], [0, 8.95, 0], [0, 0, 8.56]], "born_charges_e": [{"site": "La", "mean": 3.75, "tensor": [[4.32, 0, 0], [0, 4.32, 0], [0, 0, 2.63]]}, {"site": "Mg1", "mean": 1.82, "tensor": [[1.78, 0, 0], [0, 1.78, 0], [0, 0, 1.88]]}, {"site": "Mg2", "mean": 1.96, "tensor": [[1.7, 0, 0], [0, 1.7, 0], [0, 0, 2.49]]}, {"site": "As1", "mean": -2.56, "tensor": [[-2.1, 0, 0], [0, -2.1, 0], [0, 0, -3.49]]}, {"site": "As2", "mean": -3.47, "tensor": [[-3.7, 0, 0], [0, -3.7, 0], [0, 0, -3.0]]}]}, "structure": {"cell": {"a": 4.36, "c": 21.48}, "sites": [["La", "2a", 0, 0, 0], ["Mg", "2c", "1/3", "2/3", 0.25], ["Mg", "4f", "1/3", "2/3", 0.6314], ["As", "2d", "1/3", "2/3", 0.75], ["As", "4f", "1/3", "2/3", 0.083]], "relaxed_in": "r²SCAN+rVV10", "starting_structure": "a calculated one, made by putting other elements into a structure from the Materials Project or the Crystallography Open Database and relaxing it with the learned potential PET-OMat"}, "ground_state": {"method": "r²SCAN+rVV10", "program": "dft", "energy_above_hull_meV_per_atom": 19, "magnetic_order": "none"}, "notes_on_the_results": {"notes": ["The DFT code puts the error of ε∞ from its k-points at 0.2, or 2.3% of its mean, which is within the 5% that we allow.", "Where the gap without exact exchange is narrow or closed, as it is here, HSE06's electronic permittivity can be far off.", "The structure's stability wasn't tested in HSE06. In r²SCAN+rVV10 a vibration at Γ is imaginary, at 44i cm⁻¹.", "The remaining notes are on the crystal's structure and ground state.", "At its size, the gap in r²SCAN+rVV10 is typically 20 to 40% too narrow, by our tests, and can be under half the real one."]}, "run_times": {"this_property": ["HSE06 single point (14 atoms, 16 k-points): 16 s on 16 vCPUs (Intel Xeon).", "HSE06 DFPT permittivity and Born charges with their ground state (14 atoms, 16 k-points, 200-point k-mesh for the field's response in a reduced basis, 9-point k-mesh for the exact exchange in that response): 41 min on 32 vCPUs (Intel Xeon).", "Together these used 22 vCPU-hours."]}}